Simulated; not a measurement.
{"formula": "BiSBr", "space_group": "Pnma", "property": "an insulator's gap by GW with its levels iterated, and r²SCAN's screening held", "method": {"name": "evGW₀, starting from the crystal as relaxed in r²SCAN+rVV10", "program": "VASP 6.6.1; our DFT code", "as_run": ["evGW₀, by VASP on top of our DFT code's G₀W₀, on the structure that r²SCAN+rVV10 relaxed in our DFT code, without spin–orbit coupling or phonons. The levels in G are iterated, while the orbitals and the screening stay r²SCAN's."], "by_quantity": ["band gap, least direct gap: evGW₀"], "in_general": "The quasiparticle levels are put back into the Green's function until they reproduce themselves, while the orbitals and the screening stay r²SCAN's. That suits s and p semiconductors, and fails where r²SCAN's bands are poor. Spin–orbit coupling and phonons are left out. On nine simple solids it missed measured gaps, with phonons' effect removed, by 0.1 eV on average and 0.4 at worst. Our DFT code calculates the first step and VASP the further cycles. Our own scripts extrapolate the first step in plane waves and k-points, add the cycles' change, and interpolate onto denser bands."}, "notes": ["evGW₀, by VASP on top of our DFT code's G₀W₀, on the structure that r²SCAN+rVV10 relaxed in our DFT code, without spin–orbit coupling or phonons. The levels in G are iterated, while the orbitals and the screening stay r²SCAN's."], "values": {"band_gap_by_evGW₀_in_eV": 3.0, "least_direct_gap_by_evGW₀_in_eV": 3.13}, "structure": {"cell": {"a": 8.23, "b": 4.06, "c": 9.821}, "sites": [["Bi", "4c", 0.1366, 0.25, 0.132], ["S", "4c", 0.3344, 0.25, 0.4483], ["Br", "4c", 0.0106, 0.25, 0.6742]], "relaxed_in": "r²SCAN+rVV10", "starting_structure": "a calculated one from the Materials Project"}, "notes_on_the_results": {"notes": ["Band gap by evGW₀: 3.00 eV, indirect, from a point near k = (0, 0.19, 0) to a point near k = (0.25, 0, 0.33). The least direct gap is 3.13 eV, at a point near k = (0.2, 0, 0.31). Here k is in the reciprocal axes of the conventional cell.", "Between the two edge states r²SCAN gives a gap of 2.30 eV, one step of GW from it gives 2.88 and evGW₀ gives 3.00.", "One step keeps only the share Z of the correction, 0.76 at the top and 0.80 at the bottom, and iterating the levels restores part of the rest.", "Convergence: the first step is our DFT code's, extrapolated in its k-mesh and basis, with a remainder that is fitted to higher cutoffs in small cells. What the cycles add to it is VASP's, on 4 k-points with the screening cut off at 100 eV. The numerical error is about ±0.09 eV, its largest part from the first step's extrapolations.", "Spin–orbit coupling narrows r²SCAN's gap by 0.62 eV, which isn't included."], "on_the_method": {"caveats": ["The numerical error is about ±0.09 eV, its largest part from the first step's extrapolations."], "uncertainty_of_the_calculation": {"band gap": "0.09 eV"}}}, "run_times": {"this_calculation": ["Our DFT code, G₀W₀@r²SCAN quasiparticle energies with their ground state, 4 runs (12 atoms): from 88 s (2 k-points, 801 bands, 100 eV screening cutoff) to 4.8 min (2 k-points, 1,671 bands, 165 eV screening cutoff) on 4 vCPUs, summing to 13 min.", "Our DFT code, G₀W₀@r²SCAN quasiparticle energies with their ground state, 2 runs (12 atoms): 3.9 min (20 k-points, 801 bands, 100 eV screening cutoff) and 7.2 min (2 k-points, 3,216 bands, 260 eV screening cutoff) on 16 vCPUs (AMD EPYC).", "Our DFT code, r²SCAN+rVV10 single point with band energies, 2 runs (12 atoms, 36 k-points): 15 s (bands at 8 k-points) and 15 s (bands at 1 k-point) on 4 vCPUs (Intel Xeon).", "Our DFT code, r²SCAN single point, 2 runs (12 atoms): 8 s (36 k-points) and 16 s (126 k-points) on 4 vCPUs (Intel Xeon).", "Our DFT code, r²SCAN single point with band energies (12 atoms, 36 k-points, bands at 69 k-points): 6 s on 16 vCPUs (AMD EPYC).", "Our DFT code, r²SCAN single point with band energies, 3 runs (12 atoms, 36 k-points): from 10 s (bands at 3 k-points) to 23 s (bands at 34 k-points) on 4 vCPUs (Intel Xeon), summing to 44 s.", "Our DFT code, r²SCAN+SOC single point with band energies (12 atoms, 36 k-points, with a search for the band edges over many further k-points): 3.6 min on 16 vCPUs (AMD EPYC)."]}}